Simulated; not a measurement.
{"formula": "Ca5Ge2Sb", "space_group": "I4/mcm", "property": "relaxed structure and formation energy", "method": {"name": "r²SCAN", "program": "dft", "known_error": "On alloys and other crystals with few anions or none in our tests, it missed measured formation enthalpies by 0.05 eV per atom and volumes by 1.5% on average. Its competing phases and elements may have used any of our builds. Put on one zero, their energies agreed within 0.13 meV per atom in nine of ten, but about one magnetic run in fifty ended in another state."}, "notes": ["A learned potential took the relaxation's first steps, and DFT finished it. No distortion of lower symmetry was looked for, except any that an order of spins or orbitals brings, so the crystal may be unstable against one.", "The values with spin–orbit coupling rest on a further run, with no atom moved and the spins started along c. All the others leave it out.", "A label such as Ca1 counts that element's sites, in the structure's order.", "The formation energy is relative to fcc Ca, diamond Ge and rhombohedral Sb.", "Our list of phases has no other structure of this formula, so none was compared.", "Its gap is called direct or indirect in the zone of the magnetic cell, which is twice as large as the crystal's primitive cell and folds its bands.", "r²SCAN can choose the wrong magnetic order, or give one to a crystal that really has none."], "structure": {"cell": {"a": 7.821, "c": 14.709}, "sites": [["Ca", "4c", 0, 0, 0], ["Ca", "16l", 0.1686, 0.6686, 0.1399], ["Ge", "8h", 0.3799, 0.8799, 0], ["Sb", "4a", 0, 0, 0.25]], "relaxed_in": "r²SCAN", "before_relaxation": {"source": "a calculated one from the Alexandria database", "space_group": "I4/mcm", "cell": {"a": 7.85, "c": 14.791}, "sites": [["Ca", "4c", 0, 0, 0], ["Ca", "16l", 0.169, 0.669, 0.14], ["Ge", "8h", 0.3792, 0.8792, 0], ["Sb", "4a", 0, 0, 0.25]]}}, "values": {"formation_energy_eV_per_atom": -0.913, "energy_above_hull_meV_per_atom": 0, "cohesive_energy_eV_per_atom": 3.5, "band_gap_eV": 0.33, "gap_is_direct": false, "least_direct_gap_eV": 0.44, "density_g_per_cm3": 3.45, "volume_Å3_per_atom": 28.11, "magnetic_order": "antiferromagnetic", "kind_of_order_is_decided_in_this_method": true, "net_moment_μB_per_formula_unit": 0.0, "formation_energy_with_spin_orbit_eV_per_atom": -0.913, "band_gap_with_spin_orbit_eV": 0.32, "dimensions_of_bonding": 3, "is_polar": false, "nearest_neighbours_Å": {"Ge–Ge": 2.66, "Ca–Ge": 3.08, "Ca–Sb": 3.33}, "neighbours": {"Ca1": "4 Ge at 3.12 Å, 8 Ca at 3.56 Å and 2 Sb at 3.68 Å", "Ca2": "3 Ge (2 at 3.08 and 1 at 3.11 Å), 2 Sb at 3.33 Å and 4 Ca (2 at 3.56, 1 at 3.71 and 1 at 3.73 Å)", "Ge": "1 Ge at 2.66 Å and 8 Ca (4 at 3.08, 2 at 3.11 and 2 at 3.12 Å)", "Sb": "10 Ca (8 at 3.33 and 2 at 3.68 Å)"}, "lowest_mixture_of_other_formulas": [{"formula": "Ca5GeSb2", "space_group": "Pnma", "share_of_atoms": 0.5, "formation_energy_eV_per_atom": -1.061, "structure_is_by_analogy": true}, {"formula": "Ca2Ge", "space_group": "Pnma", "share_of_atoms": 0.375, "formation_energy_eV_per_atom": -0.723, "structure_is_from": "the Materials Project"}, {"formula": "CaGe", "space_group": "Cmcm", "share_of_atoms": 0.125, "formation_energy_eV_per_atom": -0.757, "structure_is_from": "the Materials Project"}], "energy_above_that_mixture_meV_per_atom": -17}, "notes_on_the_results": {"notes": ["The hull is built from a list of measured and predicted phases of these elements, in the same method. Most of those were relaxed by a learned potential and then loosely by DFT, which in a few left the potential's cell as it was. Unlike the crystal, the competing phases and elements weren't searched for opposed orders of spins that no one atom holds, which could lower some of them.", "The relaxed crystal is itself among the listed phases, one from Alexandria.", "Each spin is spread over several atoms or lies between them. The spin density's absolute value adds up to 0.87 μB per formula unit, and the moments within atomic spheres, without their signs, to 0.20. The state that counts as parallel spins has a net moment of 0.98 μB per formula unit."]}, "run_times": {"relaxation_and_ground_state": ["The learned potential PET-MAD, first guess at the structure, which DFT may not use (16 atoms): 10 s on 4 vCPUs (AMD EPYC).", "r²SCAN single point, 7 runs (16 atoms): from 14 s (3×3×3 k-mesh, spin-polarised) to 46 s (75 k-points, spin-polarised, light settings) on 4 vCPUs (AMD EPYC), summing to 2.9 min.", "r²SCAN single point, 4 runs (16 atoms, spin-polarised): from 15 s (200 k-points) to 21 s (75 k-points, light settings) on 16 vCPUs (AMD EPYC), summing to 74 s.", "r²SCAN relaxation, 2 runs (16 atoms, 5×5×5 k-mesh, 5 steps): 11 s and 25 s (spin-polarised) on 16 vCPUs.", "r²SCAN single point, 17 runs (spin-polarised): from 21 s to 5.0 min (both of those: 16 atoms, 32 k-points, light settings) on 4 vCPUs (Intel Xeon), summing to 35 min.", "r²SCAN single point, 3 runs (32 atoms, 128 k-points, spin-polarised): 2.1 to 12 min each on 16 vCPUs (Intel Xeon), summing to 22 min.", "r²SCAN single point with band energies, 4 runs (32 atoms, spin-polarised): from 84 s (25 k-points, bands at 13 k-points) to 9.3 min (128 k-points, bands at 99 k-points) on 16 vCPUs (Intel Xeon), summing to 26 min.", "r²SCAN+SOC single point with band energies (32 atoms, 25 k-points, bands at 13 k-points): 32 min on 16 vCPUs (Intel Xeon).", "Together these used 24 vCPU-hours."]}}